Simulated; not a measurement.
{"formula": "Sn2AsP", "space_group": "R3m", "property": "band gap", "method": {"name": "HSE06, without phonons or spin–orbit coupling, but for the values that name the coupling", "program": "dft", "known_error": "In our tests on 27 semiconductors to which it gave under 1 eV, HSE06 missed the measured gap by 0.2 eV on average."}, "notes": ["HSE06's band edges were sought on its k-mesh, at points where the ground state's bands lie at or near their edges, and where its own levels pointed to a narrower gap. So a place that symmetry doesn't fix is usually taken from those bands, and is only rough.", "The change that spin–orbit coupling makes to the gap is from HSE06 made self-consistent with it.", "Coordinates of k are in the reciprocal axes of the conventional cell."], "structure": {"cell": {"a": 4, "c": 27.338}, "sites": [["Sn", "3a", 0, 0, 0], ["Sn", "3a", 0, 0, 0.4716], ["As", "3a", 0, 0, 0.6219], ["P", "3a", 0, 0, 0.0917]], "relaxed_in": "r²SCAN+rVV10", "starting_structure": "a calculated one from the Alexandria database"}, "values": {"band_gap_eV": 0.99, "gap_type": "indirect", "valence_top_at": "near k = (0.05, 0.05, 1.5)", "conduction_bottom_at": "zone-boundary point k = (0, 0.5, 1)", "least_direct_gap_eV": 1.63, "least_direct_gap_at": "zone-boundary point k = (0, 0, 1.5)", "band_gap_with_spin_orbit_eV": 0.96, "least_direct_gap_with_spin_orbit_eV": 1.58}, "ground_state": {"method": "r²SCAN+rVV10", "program": "dft", "energy_above_hull_meV_per_atom": 96, "band_gap_eV": 0.66, "band_gap_with_spin_orbit_eV": 0.63, "magnetic_order": "none"}, "run_times": {"this_property": ["HSE06 single point with band energies, 2 runs (4 atoms): 7 s (32 k-points, bands at 1 k-point) and 18 s (121 k-points, bands at 4 k-points) on 16 vCPUs (Intel Xeon).", "HSE06+SOC single point with band energies (4 atoms, 32 k-points, bands at 1 k-point): 38 s on 16 vCPUs (Intel Xeon).", "Together these used 17 vCPU-minutes."]}}